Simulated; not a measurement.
{"formula": "Cu6ZrWS8", "space_group": "F-43m", "property": "Raman spectrum", "method": {"name": "harmonic modes at Γ, from force constants, Born charges and Raman tensors by perturbation theory in r²SCAN, with Placzek's formula for a powder's areas at 532 nm and 300 K, off resonance", "program": "The DFT code, with our own scripts for the modes, their symmetries and their areas", "known_error": "In our tests on 40 insulators, half of 110 measured Raman lines were met within 1.4%, and nine in ten within 7%; the line of largest area was the one that is measured strongest in 8 of 10 crystals (whose spectra we took from memory), and no efficiency was set against a measured one."}, "notes": ["Strongest means of largest area. Widths aren't calculated, and a narrow line may stand taller.", "Only a few kinds of bond are examined in naming a mode's motion, so it may also stretch others.", "Polar modes are given at their transverse frequencies, with only the Raman area that is scattered within about 15 cm⁻¹ of those. Their longitudinal and oblique waves scatter at other frequencies, and are left out of the lines, the total and the shares.", "Copper's filled 3d levels lie too high in r²SCAN, which often makes the gap far too narrow, so the electrons' response may be several times too large.", "Stability away from Γ wasn't calculated.", "The values leave out spin–orbit coupling.", "The remaining notes are on the crystal's structure and ground state.", "r²SCAN puts Cu's and Ag's filled d levels too high, so such a compound's gap is typically 0.6 to 1.1 eV too narrow, and can close."], "caution": "Some of these results are doubtful; see the notes after them.", "structure": {"cell": {"a": 10.996}, "sites": [["Cu", "24f", 0.2539, 0, 0], ["Zr", "4a", 0, 0, 0], ["W", "4b", 0.5, 0.5, 0.5], ["S", "16e", 0.1258, 0.1258, 0.1258], ["S", "16e", 0.6185, 0.6185, 0.6185]], "relaxed_in": "r²SCAN", "starting_structure": "a calculated one, made by putting other elements into a structure from the Materials Project or the Crystallography Open Database and relaxing it with the learned potential PET-OMat"}, "values": {"lines_allowed_by_symmetry": 14, "strongest_line_cm-1": 439, "strongest_line_percent_of_area": 28, "strongest_line_efficiency_1e-9_per_cm_per_sr": 1400, "total_efficiency_1e-9_per_cm_per_sr": 4900, "lines": [{"frequency_cm-1": 94, "symmetry": "T2", "area_percent_of_strongest": 44, "kinetic_energy_and_motion": "Cu 80%"}, {"frequency_cm-1": 124, "symmetry": "T2", "area_percent_of_strongest": 42, "kinetic_energy_and_motion": "Cu 67%, Zr 23%"}, {"frequency_cm-1": 147, "symmetry": "T2", "area_percent_of_strongest": "<1", "kinetic_energy_and_motion": "W 41%, Cu 25%, Zr 17%"}, {"frequency_cm-1": 154, "symmetry": "E", "area_percent_of_strongest": 9, "kinetic_energy_and_motion": "Cu 72%, S 28%"}, {"frequency_cm-1": 188, "symmetry": "A1", "area_percent_of_strongest": 9, "kinetic_energy_and_motion": "Cu 99%"}, {"frequency_cm-1": 191, "symmetry": "T2", "area_percent_of_strongest": 13, "kinetic_energy_and_motion": "Cu 63%, S 18%"}, {"frequency_cm-1": 225, "symmetry": "E", "area_percent_of_strongest": 40, "kinetic_energy_and_motion": "S 78%, Cu 22%; stretches Cu–S"}, {"frequency_cm-1": 227, "symmetry": "T2", "area_percent_of_strongest": 3, "kinetic_energy_and_motion": "S 84%; stretches Cu–S"}, {"frequency_cm-1": 272, "symmetry": "T2", "area_percent_of_strongest": 5, "kinetic_energy_and_motion": "S 91%; stretches Cu–S"}, {"frequency_cm-1": 273, "symmetry": "E", "area_percent_of_strongest": 51, "kinetic_energy_and_motion": "S 93%; stretches Cu–S"}, {"frequency_cm-1": 385, "symmetry": "A1", "area_percent_of_strongest": 40, "kinetic_energy_and_motion": "S 99%"}, {"frequency_cm-1": 415, "symmetry": "T2", "area_percent_of_strongest": "<1", "kinetic_energy_and_motion": "S 66%, Zr 31%"}, {"frequency_cm-1": 429, "symmetry": "T2", "area_percent_of_strongest": 1, "kinetic_energy_and_motion": "S 81%, W 16%; stretches W–S"}, {"frequency_cm-1": 439, "symmetry": "A1", "area_percent_of_strongest": 100, "kinetic_energy_and_motion": "S 99%; stretches W–S"}], "optical_modes_by_where_symmetry_allows_them": {"Raman": "3A1 + 3E", "Raman and infrared": "8T2", "neither Raman nor infrared": "4T1"}, "mean_electronic_permittivity": 6.14}, "ground_state": {"method": "r²SCAN", "program": "dft", "energy_above_hull_meV_per_atom": 32, "magnetic_order": "none"}, "notes_on_the_results": {"notes": ["In the vibration at 439 cm⁻¹, with the largest move of an atom taken as 0.1 Å, the first-order changes of length include +0.10 Å for W–S (2.26 Å long) and 0.00 to +0.03 Å for Cu–S (2.32 to 2.41 Å long, and changing most at 2.32).", "For the three strongest lines, the sites with at least 15% of the kinetic energy are: S2 (99%) in the A1 line at 439 cm⁻¹; S2 (82%) in the E line at 273 cm⁻¹; Cu (80%) in the T2 line at 94 cm⁻¹. An element's sites are numbered in the structure's order.", "With a least direct gap of only 1.64 eV in r²SCAN, the Raman strengths are rough, and in our test a gap of 1.2 eV gave ZnO the wrong strongest line. They grow fast as a gap narrows, so any error in the gap shows in them, and a laser of 2.33 eV that is near the real gap, or above it, gives other strengths, by resonance."]}, "run_times": {"this_property": ["r²SCAN DFPT Γ-point phonons, permittivity and Born charges with their ground state (16 atoms, 4×4×4 k-mesh, further k-points of its own for the field's response): 45 s on 16 vCPUs (AMD EPYC).", "r²SCAN DFPT Raman tensors and χ⁽²⁾ with their ground state (16 atoms, 3×3×3 k-mesh, further k-points of its own for the field's response): 73 s on 16 vCPUs (AMD EPYC).", "Together these used 31 vCPU-minutes."]}}